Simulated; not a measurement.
{"material": "amorphous SiO₂/largely crystalline HfO₂ with an oxide layer of 75% V and 25% Nb", "family": "dipole layers between amorphous silica and largely crystalline hafnia", "design": {"dopant": "V", "codopant": "Nb", "share": 25}, "added_cations_1e14_per_cm2": {"Nb": 1.81, "V": 5.44}, "method": "Learned potentials made this structure. NEP89 quenched the two films, and PET-MAD relaxed them, and then, with every mass set to 25 u, melted the middle of the stack at 5000 K, held it at 3200 K for 4.5 ps, cooled it to 1400 K in 9 ps and then to 100 K, and relaxed it. r²SCAN at 500 eV (PAW, Γ point, dipole correction) then relaxed it for up to 12 steps, towards 0.12 eV/Å. Atoms tagged 0 stayed where the potentials put them, and those tagged 2 moved as one body. The undoped stacks' and crystalline oxides' values were calculated beforehand in the DFT code, with the same PAW files. A threshold shift is the vacuum step of a blank, which is the same stack with a layer of HfO₂, less this stack's.", "check_against_measurements": "This method missed its check: for six elements, differences between mean shifts were 0.32 V off, where 0.25 was allowed and predicting no change gives 0.44. That supports a large change's direction, and not its size. The other quantities are unchecked. No measured shift was compared for Nb. No measured shift was compared for V.", "limits": "There is no silicon channel, gate metal or fixed charge, and the layer was put at the interface by hand. The potentials have no explicit long-range electrostatics. PET-MAD's energies favour large dipoles more than r²SCAN's do, so it probably exaggerates differences between layers. The slab's free faces can set its gap. The melt's height is fixed by an assumed volume for each oxide, which the added thickness mostly repeats.", "note": "This is one small glass. Its step scatters from glass to glass by 0.6 to 1.2 V, depending on the layer, so only the mean of many is a prediction. A state's shares are as the DFT code divides it among the atoms, and another division would give other shares.", "zero_of_the_shifts": "The blank only adds HfO₂ to HfO₂, which should shift nothing, yet its vacuum step lies 0.26 ± 0.05 V from that of the stack with no layer, for an unknown cause. So the zero of these shifts is unsure by about that much, and those from the blank were mostly more negative than the measured ones.", "threshold_shift_of_all_cells_V": {"mean": -0.271, "standard_error": 0.072, "cells": 125, "mean_from_the_stack_with_no_layer": -0.012}, "r2SCAN": {"vacuum_step_hafnia_less_silica_eV": -0.955, "slab_gap_eV": 1.619, "highest_filled_state_shares": {"Si": 0.0, "O": 0.94, "Hf": 0.05, "V": 0.0, "Nb": 0.0}, "lowest_empty_state_shares": {"Si": 0.02, "O": 0.27, "Hf": 0.0, "V": 0.71, "Nb": 0.0}, "threshold_shift_V": -1.35, "largest_force_left_eV_per_angstrom": 0.452, "dopants": {"Nb": {"effective_coordination_number": 4.78, "oxygen_bond_angstrom": 1.929, "share_of_its_oxygens_on_Si": 0.45, "share_of_its_oxygens_on_Hf": 0.45}, "V": {"effective_coordination_number": 3.8, "oxygen_bond_angstrom": 1.714, "share_of_its_oxygens_on_Si": 0.36, "share_of_its_oxygens_on_Hf": 0.23}}, "Si_O_Si_bridges": 38, "oxygens_on_one_Si": 20, "O_O_bonds": 0}, "structure_from_the_learned_potentials": {"cell_angstrom": [10.5, 10.5, 30.0], "elements": "Si O Si Si Si O O Si O O Si O O O O O Si O Si O O O O Si O Si Si O O O O Si O O O Si Si Si O O O Si Si Si Si O Si O O O O O O Si O O Si O O O O O O O O O Si O O Si O O Hf Hf O O O O Hf O Hf O O O O O O O Hf O O O O Hf Hf O O O Hf Hf O O Hf Hf O O O Hf O O O O O O O Hf Hf O Hf O O O O O O O O Hf O Hf O Hf Hf O O Hf O Hf O Hf O Hf Hf O O O O O V O V Nb O V O O O V O Nb O O O O O O O V V O O O", "tags": "0001010000011000011101010110001101000011101101101010110000110100111010112122212111221112112122221221222122112211222122111122111212112112212211111111111111111111111111111111", "positions_angstrom": [[4.517, 4.554, 6.248], [3.075, 4.313, 6.941], [4.161, 9.939, 6.265], [9.86, 6.817, 11.547], [8.043, 7.101, 6.331], [4.208, 0.562, 10.295], [4.951, 3.144, 5.592], [3.866, 0.668, 8.746], [1.1, 3.578, 8.608], [8.564, 9.489, 8.697], [5.426, 1.963, 6.608], [9.31, 0.448, 10.83], [3.6, 5.655, 11.572], [9.339, 2.092, 8.336], [1.422, 2.11, 6.501], [8.844, 5.83, 5.734], [1.598, 0.598, 7.081], [3.244, 5.462, 16.602], [4.0, 0.6, 11.89], [9.434, 8.213, 10.856], [9.036, 8.365, 6.393], [7.167, 9.478, 11.021], [6.899, 2.22, 7.174], [2.374, 6.764, 11.488], [2.257, 0.732, 8.56], [6.234, 8.979, 12.258], [8.633, 9.55, 10.331], [7.51, 6.721, 7.828], [4.508, 1.939, 7.962], [8.569, 0.456, 6.439], [2.521, 0.173, 12.383], [1.318, 0.461, 13.438], [5.689, 4.797, 7.355], [5.591, 7.812, 18.967], [2.621, 10.382, 6.046], [6.006, 6.187, 8.127], [9.541, 4.578, 6.45], [8.461, 1.982, 6.955], [5.599, 7.544, 11.849], [5.57, 6.131, 9.68], [0.297, 1.492, 12.696], [9.264, 9.726, 7.229], [3.656, 4.273, 20.22], [1.616, 8.088, 17.165], [1.624, 3.633, 7.055], [1.802, 0.712, 14.93], [9.666, 1.853, 11.579], [5.227, 0.574, 5.794], [8.82, 5.589, 11.396], [0.638, 4.596, 6.19], [5.082, 10.083, 12.528], [5.017, 7.252, 7.406], [8.412, 2.592, 12.303], [8.835, 0.624, 16.953], [9.304, 4.631, 8.083], [4.519, 5.859, 5.257], [5.155, 7.275, 5.78], [0.322, 10.137, 7.274], [0.867, 6.42, 11.008], [4.245, 2.136, 12.34], [6.736, 7.377, 5.396], [2.178, 7.427, 12.997], [4.384, 8.617, 5.359], [4.37, 9.854, 7.905], [3.301, 7.713, 10.499], [10.065, 3.075, 10.543], [4.639, 6.747, 10.84], [8.979, 3.137, 5.933], [4.287, 4.154, 14.186], [10.008, 3.449, 8.968], [7.024, 8.761, 13.659], [5.636, 10.448, 15.821], [3.687, 2.981, 23.223], [1.889, 6.545, 20.483], [8.93, 1.57, 22.738], [3.689, 1.609, 24.697], [1.939, 4.099, 22.921], [0.219, 2.642, 21.079], [0.188, 2.985, 23.218], [7.196, 2.798, 21.122], [5.524, 1.319, 20.503], [7.308, 0.202, 20.719], [5.435, 1.571, 22.737], [3.684, 6.869, 24.668], [8.797, 10.422, 18.492], [0.786, 9.497, 17.317], [3.711, 0.379, 20.593], [1.942, 9.356, 22.909], [5.241, 6.645, 20.648], [0.14, 5.36, 20.596], [7.187, 4.43, 24.741], [0.171, 7.866, 21.0], [3.684, 4.427, 24.743], [0.19, 8.239, 23.189], [5.435, 5.577, 24.307], [8.936, 4.096, 22.926], [8.877, 2.842, 19.146], [3.693, 9.665, 24.727], [8.94, 0.315, 24.315], [10.49, 9.115, 19.249], [5.435, 4.097, 22.931], [0.189, 4.429, 24.736], [7.19, 8.236, 23.193], [4.603, 6.543, 17.447], [0.186, 6.869, 24.661], [5.433, 6.824, 22.715], [3.798, 2.847, 20.964], [8.918, 6.463, 20.649], [5.444, 9.354, 22.912], [1.939, 6.829, 22.711], [3.832, 8.176, 21.122], [6.254, 4.369, 12.241], [7.184, 1.611, 24.698], [0.191, 9.667, 24.727], [0.189, 1.61, 24.688], [8.877, 1.497, 20.64], [3.691, 8.237, 23.191], [7.184, 6.869, 24.67], [7.058, 3.994, 19.256], [3.461, 6.87, 19.2], [7.091, 5.487, 20.669], [4.957, 4.823, 19.369], [8.931, 6.826, 22.712], [7.194, 9.666, 24.732], [7.135, 8.003, 21.051], [2.438, 2.763, 16.415], [5.539, 10.293, 18.991], [1.939, 5.577, 24.3], [8.37, 10.054, 15.822], [7.184, 2.983, 23.224], [1.321, 4.718, 14.711], [7.157, 9.154, 19.336], [8.937, 5.577, 24.302], [10.035, 7.034, 13.191], [1.313, 1.951, 18.845], [5.442, 0.315, 24.316], [1.943, 1.573, 22.736], [0.215, 3.825, 19.181], [8.939, 9.354, 22.91], [1.942, 0.315, 24.313], [8.287, 4.728, 13.939], [1.763, 1.027, 20.604], [3.797, 9.241, 19.19], [1.012, 7.314, 18.49], [1.867, 9.587, 19.756], [6.283, 2.307, 14.24], [8.875, 6.334, 16.205], [5.085, 2.599, 16.551], [8.12, 6.524, 17.569], [7.652, 1.789, 16.858], [6.166, 1.681, 15.907], [1.725, 1.104, 16.903], [5.889, 2.453, 18.992], [1.878, 4.417, 16.18], [8.85, 7.786, 19.117], [3.224, 8.252, 17.225], [5.457, 7.594, 15.874], [0.83, 7.837, 13.985], [2.216, 4.518, 19.538], [6.709, 8.939, 15.56], [3.604, 5.466, 21.349], [0.581, 4.473, 17.323], [3.109, 0.279, 17.713], [7.427, 8.246, 17.292], [8.861, 5.306, 18.782], [10.367, 0.107, 20.666], [1.146, 7.537, 15.66], [5.207, 3.297, 13.253], [8.005, 4.338, 12.455], [6.601, 5.564, 17.595], [10.25, 1.325, 16.739], [0.538, 9.471, 13.604]]}, "structure_after_r2SCAN": {"cell_angstrom": [10.5, 10.5, 30.0], "elements": "Si O Si Si Si O O Si O O Si O O O O O Si O Si O O O O Si O Si Si O O O O Si O O O Si Si Si O O O Si Si Si Si O Si O O O O O O Si O O Si O O O O O O O O O Si O O Si O O Hf Hf O O O O Hf O Hf O O O O O O O Hf O O O O Hf Hf O O O Hf Hf O O Hf Hf O O O Hf O O O O O O O Hf Hf O Hf O O O O O O O O Hf O Hf O Hf Hf O O Hf O Hf O Hf O Hf Hf O O O O O V O V Nb O V O O O V O Nb O O O O O O O V V O O O", "tags": "0001010000011000011101010110001101000011101101101010110000110100111010112122212111221112112122221221222122112211222122111122111212112112212211111111111111111111111111111111", "positions_angstrom": [[4.517, 4.554, 6.248], [3.075, 4.313, 6.941], [4.161, 9.939, 6.265], [9.957, 7.024, 11.553], [8.043, 7.101, 6.331], [4.241, 0.617, 10.28], [4.951, 3.144, 5.592], [3.866, 0.668, 8.746], [1.1, 3.578, 8.608], [8.564, 9.489, 8.697], [5.426, 1.963, 6.608], [9.214, 0.589, 10.812], [3.637, 5.822, 11.533], [9.339, 2.092, 8.336], [1.422, 2.11, 6.501], [8.844, 5.83, 5.734], [1.598, 0.598, 7.081], [3.197, 6.215, 16.564], [4.068, 0.816, 11.866], [9.488, 8.385, 10.836], [9.036, 8.365, 6.393], [7.13, 9.568, 10.924], [6.899, 2.22, 7.174], [2.454, 6.985, 11.447], [2.257, 0.732, 8.56], [6.247, 9.153, 12.214], [8.621, 9.659, 10.314], [7.51, 6.721, 7.828], [4.508, 1.939, 7.962], [8.569, 0.456, 6.439], [2.591, 0.488, 12.399], [1.334, 0.671, 13.405], [5.689, 4.797, 7.355], [5.495, 8.839, 18.751], [2.621, 10.382, 6.046], [6.006, 6.187, 8.127], [9.541, 4.578, 6.45], [8.461, 1.982, 6.955], [5.63, 7.69, 11.878], [5.63, 6.205, 9.692], [0.248, 1.613, 12.646], [9.264, 9.726, 7.229], [3.553, 5.386, 20.045], [1.521, 9.027, 17.058], [1.624, 3.633, 7.055], [1.738, 1.237, 14.845], [9.593, 1.971, 11.584], [5.227, 0.574, 5.794], [8.948, 5.764, 11.399], [0.638, 4.596, 6.19], [5.114, 10.272, 12.526], [5.017, 7.252, 7.406], [8.386, 2.781, 12.313], [8.659, 1.539, 16.711], [9.304, 4.631, 8.083], [4.519, 5.859, 5.257], [5.155, 7.275, 5.78], [0.322, 10.137, 7.274], [0.948, 6.616, 10.983], [4.397, 2.367, 12.181], [6.736, 7.377, 5.396], [2.318, 7.755, 12.888], [4.384, 8.617, 5.359], [4.37, 9.854, 7.905], [3.412, 7.867, 10.423], [10.024, 3.17, 10.542], [4.712, 6.885, 10.827], [8.979, 3.137, 5.933], [4.145, 4.539, 13.914], [10.008, 3.449, 8.968], [7.11, 9.097, 13.585], [5.413, 11.118, 15.62], [3.583, 4.129, 23.039], [1.745, 7.607, 20.35], [8.826, 2.718, 22.554], [3.585, 2.757, 24.514], [1.836, 5.247, 22.737], [0.122, 3.734, 20.868], [0.084, 4.132, 23.035], [7.082, 3.905, 20.926], [5.396, 2.415, 20.3], [7.208, 1.298, 20.467], [5.332, 2.718, 22.553], [3.581, 8.017, 24.484], [8.682, 11.317, 18.22], [0.689, 10.445, 17.153], [3.577, 1.514, 20.346], [1.838, 10.504, 22.725], [5.14, 7.76, 20.495], [0.024, 6.414, 20.472], [7.084, 5.577, 24.558], [0.042, 8.953, 20.837], [3.58, 5.574, 24.56], [0.086, 9.387, 23.006], [5.332, 6.725, 24.123], [8.832, 5.244, 22.743], [8.774, 3.871, 18.945], [3.589, 10.813, 24.544], [8.836, 1.462, 24.131], [10.368, 10.158, 19.087], [5.331, 5.245, 22.747], [0.086, 5.577, 24.552], [7.086, 9.383, 23.01], [4.494, 7.476, 17.379], [0.083, 8.017, 24.477], [5.329, 7.972, 22.531], [3.736, 3.976, 20.792], [8.812, 7.524, 20.502], [5.341, 10.501, 22.728], [1.836, 7.976, 22.527], [3.808, 9.338, 20.936], [6.334, 4.709, 12.124], [7.081, 2.759, 24.515], [0.088, 10.814, 24.544], [0.085, 2.758, 24.504], [8.753, 2.592, 20.495], [3.588, 9.384, 23.007], [7.081, 8.017, 24.486], [6.966, 5.044, 19.071], [3.339, 7.946, 19.094], [6.985, 6.58, 20.458], [4.829, 5.952, 19.156], [8.828, 7.973, 22.528], [7.09, 10.814, 24.549], [7.029, 9.111, 20.864], [2.105, 3.688, 15.916], [5.423, 11.348, 18.799], [1.835, 6.725, 24.116], [8.123, 11.014, 15.563], [7.081, 4.131, 23.04], [1.335, 6.041, 14.489], [7.038, 10.2, 19.13], [8.833, 6.725, 24.118], [10.079, 7.358, 13.159], [1.184, 2.99, 18.604], [5.338, 1.463, 24.132], [1.839, 2.72, 22.552], [0.107, 4.874, 19.024], [8.836, 10.502, 22.726], [1.839, 1.463, 24.129], [8.336, 4.953, 13.916], [1.63, 2.111, 20.389], [3.673, 10.307, 19.001], [0.91, 8.336, 18.427], [1.746, 10.66, 19.595], [6.234, 2.883, 14.163], [8.818, 7.215, 16.028], [4.804, 3.202, 16.35], [8.081, 7.474, 17.396], [7.429, 2.65, 16.778], [5.974, 2.309, 15.828], [1.546, 1.986, 16.643], [5.73, 3.568, 18.795], [1.802, 5.378, 15.975], [8.738, 8.791, 18.937], [3.128, 9.208, 17.083], [5.338, 8.384, 15.743], [0.982, 7.935, 13.996], [2.095, 5.588, 19.387], [6.614, 9.678, 15.353], [3.515, 6.563, 21.19], [0.555, 5.492, 17.109], [2.95, 1.286, 17.514], [7.36, 9.15, 17.072], [8.838, 6.318, 18.62], [10.218, 1.192, 20.446], [1.066, 8.213, 15.742], [5.165, 3.697, 13.063], [8.066, 4.556, 12.429], [6.553, 6.538, 17.443], [10.076, 2.233, 16.467], [0.744, 9.646, 13.602]]}, "run_times": ["melt and quench of 2 cells with the learned potential PET-MAD, 64 runs (172 atoms): 3,737 to 7,446 s each on 4 vCPUs (AMD EPYC, Intel Xeon).", "r²SCAN relaxation, 128 runs (172 atoms): 113 to 1,363 s each on 16 vCPUs (AMD EPYC, Intel Xeon).", "HSE06 single point, 4 runs (172 atoms): 660 to 1,230 s each on 16 vCPUs (AMD EPYC, Intel Xeon)."]}